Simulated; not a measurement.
{"formula": "KTlNpCl6", "space_group": "P-31c", "property": "relaxed structure and formation energy", "method": {"name": "r²SCAN+U (U = 1 eV on Np)", "program": "dft", "known_error": "On 18 oxides and halides of Np and Pu in our tests, each left out of the fit of its elements' energies, it missed measured formation enthalpies by 0.04 eV per atom on average, but, partly against estimated enthalpies, it put some halides 0.05 to 0.27 too low."}, "notes": ["A learned potential took the relaxation's first steps, and DFT finished it. No distortion of lower symmetry was looked for, except any that an order of spins or orbitals brings, so the crystal may be unstable against one.", "The values with spin–orbit coupling rest on a further run, with no atom moved and the spins started along c. All the others leave it out.", "The hull is built from a list of measured and predicted phases of these elements, in the same method. Most of those were relaxed by a learned potential and then loosely by DFT, which in a few left the potential's cell as it was.", "The energies of the metals with a U, and of O₂, F₂ and Cl₂, each have a shift that is fitted to measured formation enthalpies.", "In our tests on halides, partly against estimated enthalpies, the method favoured trivalent Np too much, by up to 0.25 eV per atom, which bears on the energy above the hull.", "The formation energy is relative to bcc K, hcp Tl, Np's fitted energy and Cl₂'s fitted energy.", "Our list of phases has no other structure of this formula, so none was compared.", "The moments on neptunium are the spins alone, without the orbital moment, which opposes the spin and is usually as large or larger. The real moments on neptunium, and their order, may be quite different, or they may vanish.", "Neptunium has no stable isotope, so this crystal is radioactive.", "The formation energy isn't corrected for spin–orbit coupling.", "In our tests on NpO₂ and PuO₂, the gap in r²SCAN+U was 0.9 to 1.4 eV too narrow (against the measured gaps in McCleskey et al., J. Appl. Phys. 113, 013515, 2013).", "With spin–orbit coupling a gap in r²SCAN+U is usually too narrow, so it needn't be nearer the real one than the gap without.", "r²SCAN+U can choose the wrong magnetic order, or give one to a crystal that really has none."], "caution": "Some of these results are doubtful; see the notes after them.", "values": {"formation_energy_eV_per_atom": -1.959, "energy_above_hull_meV_per_atom": 21, "band_gap_eV": 2.31, "gap_is_direct": false, "least_direct_gap_eV": 2.35, "density_g_per_cm3": 3.65, "volume_Å3_per_atom": 35.01, "magnetic_order": "ferromagnetic", "kind_of_order_is_decided_in_this_method": false, "net_moment_μB_per_formula_unit": 3.0, "band_gap_with_spin_orbit_eV": 2.13, "dimensions_of_bonding": 3, "is_polar": false, "nearest_neighbours_Å": {"Np–Cl": 2.62, "K–Cl": 3.14, "Tl–Cl": 3.22}, "neighbours": {"K": "6 Cl at 3.14 Å [KCl₆ octahedron, angles 71 to 99°]", "Tl": "6 Cl at 3.22 Å [TlCl₆ octahedron, angles 82 to 98°]", "Np": "6 Cl at 2.62 Å [NpCl₆ octahedron]", "Cl": "1 Np at 2.62 Å, 1 K at 3.14 Å and 1 Tl at 3.22 Å"}, "lowest_mixture_of_other_formulas": [{"formula": "K2NpCl6", "space_group": "P2_1/c", "share_of_atoms": 0.5, "formation_energy_eV_per_atom": -2.22, "structure_is_from": "Alexandria"}, {"formula": "Tl2NpCl6", "space_group": "P2_1/c", "share_of_atoms": 0.5, "formation_energy_eV_per_atom": -1.741, "structure_is_from": "Alexandria"}], "energy_above_that_mixture_meV_per_atom": 21}, "structure": {"cell": {"a": 7.678, "c": 12.342}, "sites": [["K", "2c", "1/3", "2/3", 0.25], ["Tl", "2b", 0, 0, 0], ["Np", "2d", "2/3", "1/3", 0.25], ["Cl", "12i", 0.0506, 0.3873, 0.6295]], "relaxed_in": "r²SCAN+U (U = 1 eV on Np)", "before_relaxation": {"source": "a calculated one from the Alexandria database", "space_group": "P-31c", "cell": {"a": 7.726, "c": 12.703}, "sites": [["K", "2c", "1/3", "2/3", 0.25], ["Tl", "2b", 0, 0, 0], ["Np", "2d", "2/3", "1/3", 0.25], ["Cl", "12i", 0.0535, 0.3884, 0.6325]]}}, "notes_on_the_results": {"notes": ["Through its 6 Cl, Tl shares corners with 6 Np. Through its 6 Cl, Np shares corners with 6 Tl. That count leaves out K.", "The magnetic order is undecided, since the lowest states are too close to rank with confidence. The spins lie 7.6 Å or more apart and hardly couple, so they would be paramagnetic at all but the lowest temperatures.", "Occupations of the f shells' natural orbitals, out of 1 for each spin, with U = 1 eV on Np: Np, majority 1.00 × 3, 0.15, 0.14 × 2, 0.00 and minority 0.10, 0.09 × 2, 0.03 × 3, 0.00. These 5f orbitals are found without spin–orbit coupling, which would mix them, so the real states are combinations of them.", "The electrons with a U may settle in several states, and this is the lowest that a search found in this cell.", "The band gap is indirect, from Γ to H. Both edges of the gap belong to the majority spin. The least direct gap within one spin lies at a point near k = (0.23, −0.1, 0.01). Here k is in the reciprocal axes of the conventional cell."]}, "run_times": {"relaxation_and_ground_state": ["The learned potential PET-OMat, first guess at the structure, which DFT may not use (18 atoms): 9 s on 4 vCPUs (AMD EPYC).", "r²SCAN+U single point, 10 runs (18 atoms): from 28 s (18 k-points, light settings) to 5.4 min (18 k-points, spin-polarised) on 4 vCPUs (Intel Xeon), summing to 18 min.", "r²SCAN+U single point, 3 runs (36 atoms, 16 k-points, spin-polarised, light settings): 51 to 79 s each on 16 vCPUs (Intel Xeon), summing to 3.3 min.", "r²SCAN+U search for the lowest filling of the orbitals, 2 runs (18 atoms, 2×2×2 k-mesh, spin-polarised, light settings): 31 s to 14 min each on 4 vCPUs (Intel Xeon).", "r²SCAN+U relaxation, 3 runs (18 atoms, spin-polarised): from 56 s (75 k-points, 2 steps) to 2.3 min (18 k-points, 9 steps) on 16 vCPUs (Intel Xeon), summing to 4.8 min.", "r²SCAN+U single point with band energies, 4 runs (18 atoms, spin-polarised): from 27 s (12 k-points, bands at 15 k-points) to 54 s (75 k-points, bands at 25 k-points) on 16 vCPUs (Intel Xeon), summing to 2.9 min.", "r²SCAN+U+SOC single point with band energies, 2 runs (18 atoms, 12 k-points): 3.8 min (bands at 15 k-points) and 22 min (with a search for the band edges over many further k-points) on 16 vCPUs (Intel Xeon).", "Together these used 12 vCPU-hours."]}}